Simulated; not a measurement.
{"formula": "Rb4NpPu3O8", "space_group": "R-3m", "property": "relaxed structure and formation energy", "method": {"name": "r²SCAN", "program": "dft", "known_error": "On compounds of Pa to Cm in our tests, with or without rVV10, it missed over 50 measured formation enthalpies by 0.07 to 0.08 eV per atom and 147 volumes by 2.2% on average."}, "notes": ["A learned potential took the relaxation's first steps, and DFT finished it. No distortion of lower symmetry was looked for, except any that an order of spins or orbitals brings, so the crystal may be unstable against one.", "The values with spin–orbit coupling rest on a further run, with no atom moved and the spins started along c. All the others leave it out. With Pa to Cm we haven't tested the coupling's effect on the formation energy against measurement, and it can differ much between functionals and between programs.", "The hull is built from a list of measured and predicted phases of these elements, in the same method. Most of those were relaxed by a learned potential and then loosely by DFT, which in a few left the potential's cell as it was.", "In our tests the cohesive energies of Th to Cm missed by up to 1 eV per atom.", "The density takes Pu's mass number as 244.", "A label such as Rb1 counts that element's sites, in the structure's order.", "The formation energy is relative to bcc Rb, α-Np, distorted δ-Pu (not its usual form, antiferromagnetic in r²SCAN, unlike the real metal) and O₂ molecules.", "Our list of phases has no other structure of this formula, so none was compared.", "A partly filled 5f shell has several states in r²SCAN, and a calculation can end in one that is up to 0.1 eV per atom above the lowest, with another gap and another ranking of the magnetic orders.", "The moments on neptunium and plutonium are the spins alone, without the orbital moment, which opposes the spin and is usually as large or larger. The real moments on neptunium and plutonium, and their order, may be quite different, or they may vanish. With five 5f electrons plutonium's real moment is about 1 μB at most, and with six it is zero, so a larger spin here doesn't mean a larger real moment.", "Neptunium and plutonium have no stable isotopes, so this crystal is radioactive.", "With spin–orbit coupling a gap in r²SCAN is usually too narrow, so it needn't be nearer the real one than the gap without.", "r²SCAN can choose the wrong magnetic order, or give one to a crystal that really has none."], "caution": "Some of these results are doubtful; see the notes after them.", "values": {"formation_energy_eV_per_atom": -2.67, "energy_above_hull_meV_per_atom": 42, "cohesive_energy_eV_per_atom": 5.16, "band_gap_eV": 0.65, "density_g_per_cm3": 8.06, "volume_Å3_per_atom": 18.52, "magnetic_order": "antiferromagnetic", "kind_of_order_is_decided_in_this_method": true, "net_moment_μB_per_formula_unit": 0.0, "formation_energy_with_spin_orbit_eV_per_atom": -2.646, "band_gap_with_spin_orbit_eV": 0.45, "dimensions_of_bonding": 3, "is_polar": false, "nearest_neighbours_Å": {"Pu–O": 2.39, "Np–O": 2.4, "Rb–O": 2.95}, "neighbours": {"Rb1": "6 O at 2.95 Å [RbO₆ octahedron, angles 76 to 104°]", "Rb2": "6 O (4 at 2.95 and 2 at 2.97 Å) [RbO₆ octahedron, angles 76 to 104°]", "Np": "6 O at 2.40 Å [NpO₆ octahedron, angles 82 to 98°]", "Pu": "6 O (2 at 2.39 and 4 at 2.40 Å) [PuO₆ octahedron, angles 82 to 98°]", "O1": "3 Pu at 2.39 Å and 3 Rb at 2.97 Å", "O2": "2 Pu at 2.40 Å, 1 Np at 2.40 Å and 3 Rb at 2.95 Å"}, "shortest_distances_of_other_pairs_Å": {"Rb–Rb": 3.62, "Np–Pu": 3.62, "Pu–Pu": 3.62, "Rb–Np": 3.87, "Rb–Pu": 3.87}, "lowest_mixture_of_other_formulas": [{"formula": "Pu5O9", "space_group": "P-1", "share_of_atoms": 0.408, "formation_energy_eV_per_atom": -3.558, "structure_is_by_analogy": true}, {"formula": "Np5PuO12", "space_group": "C2/m", "share_of_atoms": 0.225, "formation_energy_eV_per_atom": -3.669, "structure_is_by_analogy": true}, {"formula": "Rb", "share_of_atoms": 0.192}, {"formula": "Rb2PuO3", "space_group": "C2/m", "share_of_atoms": 0.175, "formation_energy_eV_per_atom": -2.475, "structure_is_by_analogy": true}], "energy_above_that_mixture_meV_per_atom": 42}, "structure": {"cell": {"a": 7.248, "c": 19.542}, "sites": [["Rb", "3a", 0, 0, 0], ["Rb", "9e", 0.5, 0, 0], ["Np", "3b", 0, 0, 0.5], ["Pu", "9d", 0.5, 0, 0.5], ["O", "6c", 0, 0, 0.2257], ["O", "18h", 0.1667, 0.8333, 0.5601]], "relaxed_in": "r²SCAN", "before_relaxation": {"source": "a calculated one from the Alexandria database", "space_group": "R-3m", "cell": {"a": 7.199, "c": 19.712}, "sites": [["Rb", "3a", 0, 0, 0], ["Rb", "9e", 0.5, 0, 0], ["Np", "3b", 0, 0, 0.5], ["Pu", "9d", 0.5, 0, 0.5], ["O", "6c", 0, 0, 0.2247], ["O", "18h", 0.1627, 0.8373, 0.5584]]}}, "notes_on_the_results": {"notes": ["Through its 6 O, Np shares edges with 6 Pu. Through its 6 O, Pu shares edges with 2 Np and 4 Pu. That count leaves out Rb.", "Against the structure on which the magnetic orders were first compared, the lowest one's relaxation shifts atoms by up to 0.07 Å.", "Whether the band gap is direct is left open, since the calculated cell, of 32 atoms, is nearly 8 copies of a smaller one, whose bands it folds together. r²SCAN puts the filled 5f levels of neptunium and plutonium too high and the empty ones too low, so the real gap may be much wider than r²SCAN's, as it was by 1.5 to 2 eV in our tests of three dioxides.", "Spin–orbit coupling changes the gap by at most a third, and on average narrows the direct gaps by under a third of the least one, so the bands are taken not to be inverted by it. Its band edges weren't searched for again with spin–orbit coupling, so its gap with that may be too wide."]}, "run_times": {"relaxation_and_ground_state": ["The learned potential PET-OMat, first guess at the structure, which DFT may not use (16 atoms): 9 s on 4 vCPUs (AMD EPYC).", "r²SCAN single point, 4 runs (16 atoms, spin-polarised): from 37 s to 2.2 min (both of those: 100 k-points, light settings) on 4 vCPUs, summing to 6.1 min.", "r²SCAN single point, 10 runs (spin-polarised): from 20 s (32 atoms, 50 k-points, light settings) to 7.5 min (16 atoms, 200 k-points) on 16 vCPUs, summing to 25 min.", "r²SCAN single point (32 atoms, 100 k-points, spin-polarised): 43 min on 32 vCPUs (Intel Xeon).", "r²SCAN relaxation, 5 runs (spin-polarised): from 92 s (16 atoms, 162 k-points, 7 steps) to 12 min (16 atoms, 5×5×5 k-mesh, 7 steps) on 16 vCPUs, summing to 29 min.", "r²SCAN relaxation (32 atoms, 36 k-points, spin-polarised, 8 steps): 33 min on 32 vCPUs (Intel Xeon).", "r²SCAN relaxation, with its SCF unconverged, 3 runs (spin-polarised): from 65 s (16 atoms, 4×4×4 k-mesh) to 13 min (32 atoms, 36 k-points, 4 steps) on 16 vCPUs (AMD EPYC), summing to 16 min.", "r²SCAN single point, with its SCF unconverged (32 atoms, 100 k-points, spin-polarised): 9.2 min on 16 vCPUs (AMD EPYC).", "r²SCAN single point with band energies, 3 runs (32 atoms, spin-polarised): from 61 s (25 k-points, bands at 10 k-points) to 2.5 min (100 k-points, bands at 33 k-points) on 16 vCPUs, summing to 5.7 min.", "r²SCAN+SOC single point with band energies (32 atoms, 25 k-points, bands at 10 k-points): 6.6 min on 16 vCPUs (AMD EPYC).", "Together these used 65 vCPU-hours."]}}